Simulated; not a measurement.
{"formula": "BaMnO2I", "space_group": "Cmcm", "property": "magnetic ground state among collinear orders", "method": {"name": "r²SCAN+U+rVV10 (U = 1.7 eV on Mn)", "program": "dft", "known_error": "On oxides and halides with a U in our tests, it told rightly whether a magnet has a net moment or is an antiferromagnet in 158 of 184, missed measured ordered moments by 0.3 μB on average, and gave an order to 10 of 11 that really have none. Its competing phases and elements may have used any of our builds. Put on one zero, their energies agreed within 0.13 meV per atom in nine of ten, but about one magnetic run in fifty ended in another state."}, "notes": ["The moments are spins alone, and a site's is that within a sphere whose radius is about 0.4 of its atom's shortest bond.", "The values with spin–orbit coupling rest on a further run, with no atom moved and the spins started along c. All the others leave it out.", "In our tests on oxides, the gap in r²SCAN with a U missed measured ones by 0.5 eV on average, and was about as often too wide as too narrow.", "With spin–orbit coupling a gap in r²SCAN+U+rVV10 is usually too narrow, so it needn't be nearer the real one than the gap without."], "caution": "Some of these results are doubtful; see the notes after them.", "structure": {"cell": {"a": 6.122, "b": 13.893, "c": 5.559}, "sites": [["Ba", "4c", 0, 0.107, 0.25], ["Mn", "4c", 0, 0.4949, 0.25], ["O", "8e", 0.2895, 0, 0], ["I", "4c", 0, 0.7361, 0.25]], "relaxed_in": "r²SCAN+U+rVV10 (U = 1.7 eV on Mn)", "starting_structure": "a calculated one from the Alexandria database"}, "values": {"magnetic_order": "antiferromagnetic", "kind_of_order_is_decided_in_this_method": true, "net_moment_μB_per_formula_unit": 0.0, "site_moments_μB": {"Mn": [3.24, -3.24]}, "with_spin_orbit": {"sizes_of_spin_moments_μB": {"Mn": 3.23}}, "without_it_on_the_same_k_points": {"sizes_of_spin_moments_μB": {"Mn": 3.24}}, "list_of_orders": [{"order": "spins opposed in all of the Mn–Mn pairs at 2.79 Å, all at 6.11 Å and half at 7.58 Å", "energy_meV_per_magnetic_atom": -39}, {"order": "the ground state's order (spins opposed in all of the Mn–Mn pairs at 2.79 Å, none at 6.11 Å and none at 7.58 Å)", "energy_meV_per_magnetic_atom": -39}, {"order": "spins opposed in all of the Mn–Mn pairs at 2.79 Å, none at 6.11 Å and all at 7.58 Å", "energy_meV_per_magnetic_atom": -39}, {"order": "spins opposed in half of the Mn–Mn pairs at 2.79 Å, none at 6.11 Å and all at 7.58 Å", "energy_meV_per_magnetic_atom": -22}, {"order": "parallel spins", "energy_meV_per_magnetic_atom": 0}]}, "ground_state": {"method": "r²SCAN+U+rVV10", "program": "dft", "energy_above_hull_meV_per_atom": 1}, "notes_on_the_results": {"notes": ["By their coarse meshes of k-points, the list's energies can be several meV off.", "Spins are opposed in all of the Mn–Mn pairs at 2.78 Å. The spins form alternating (001) layers, 2.8 Å apart.", "This is the lowest state found from nine collinear starts. The list's distances and energies, per Mn, are from rougher runs with fewer k-points, on the structure relaxed from parallel spins. With the two compared states relaxed and with the full k-points, this state lies 40 meV per Mn below parallel spins. The order that is lowest in the list has no final run to set against this one, so the pattern of the opposed spins is in doubt. The list leaves out further states, from −22 up.", "The electrons with a U may settle in several states, and this is the lowest that a search found in this cell."]}}